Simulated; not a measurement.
{"step": "CH3Cl* → CH3* + Cl*", "face": "HfSi(210)", "about": "Part of a network of reactions for the thermal atomic layer deposition of HfSi on itself. The slab was cut from the crystal at rev-vdW-DF2's lattice (a = 6.878, b = 3.778, c = 5.234 Å), and is 6.0 Å thick, with its lowest 42% of atoms held and Si outermost. In rev-vdW-DF2 it had the lowest surface energy of 39 endings of 9 low-index faces that aren't polar, each in its smallest cell, at chemical potentials midway between those of the film's equilibria with its two neighbouring solids. In rev-vdW-DF2's tests of this slab with Cl, CO and an adatom, a finer k-mesh than the energies' moved an energy of adsorption by up to 0.004 eV (0.2%), a wider cell (where the site was the same) by 0.009 eV (0.5%), and more held layers by 0.07 eV (4.1%), where the percentages are of those energies' mean size.", "method": "Plane-wave PAW DFT in our DFT code. rev-vdW-DF2 made the structures and vibrations, from starts that learned potentials proposed, and r²SCAN+rVV10, optB88-vdW and RPBE are single points on those structures. optB88-vdW is close kin to rev-vdW-DF2, so their agreement shows little, and RPBE has no dispersion, so it binds large fragments too weakly. A star marks what is adsorbed. Each fragment is alone in its cell on a clean face, where a film that grows is crowded and rough. Energies are electronic, with no zero-point energy unless they say so. The slab is Hf24Si24, with its lowest 20 atoms held, in a cell of 1.07 nm² by 22.5 Å, with a dipole correction. Its k-mesh is 2×2 shifted for structures and 3×3 for energies, which are extrapolated from a Gaussian smearing of 0.2 eV. Each energy had a search for lower electronic states. rev-vdW-DF2's also tested for a magnet, and the other methods have spin only where it found one. Wavenumbers are with the slab held still, so by the reduced mass the stretch of a bond to one of its atoms is too low, by up to about half where that atom is much the lighter. Reactants and products are each at their lowest found, and apart, from runs that aren't among those timed here. Free molecules and solids were relaxed in rev-vdW-DF2 too, in cells and meshes of their own, and each method has one cutoff for them and the slab. Atoms count as bonded within 1.22 times the sum of their covalent radii plus 0.1 Å, and hollows of different stacking aren't told apart.", "search": "The learned potential PET-MAD began 18 scans and 40 guesses with the bonds half made, and refined the lowest, which it also tried at 24 other places. Another learned potential climbed from 32 copies of the lowest tops. DFT tried 4 of the lowest paths, and a lower one may exist. Moves between sites and conformers are taken to be faster than the step. One calculator jumped between all these structures, which is the likely cause of any warning on its trajectory's energy.", "known_errors": ["Against 15 barriers of small molecules on Ru, Rh, Ir and NiAl, derived from measurements (three are those of functionals that match molecular beams, one of them RPBE), the mean absolute error was 0.41 eV (46% of the mean size) in rev-vdW-DF2, 0.50 (55%) in r²SCAN+rVV10, 0.35 (39%) in optB88-vdW and 0.16 (18%) in RPBE. On average rev-vdW-DF2 put the 7 from the gas 0.56 eV (77%) too low, the 5 splittings on the surface 0.29 eV (31%) too low and the 3 recombinations 0.28 eV (22%) too high. In rev-vdW-DF2, 29 differences between them of over 0.2 eV (0.87 on average) were 58% off, and 86% had the right sign. So rev-vdW-DF2 missed our pass mark (0.2 eV and 25%, with differences under 50% off and 85% right in sign). RPBE met it. Trends between faces are barely tested. No measured case had a halogen, a precursor or a large ligand, or was on Mo or a silicide.", "A random 162 steps were searched again on PET-MAD alone, about three times as hard and from another seed. In rev-vdW-DF2 its top was over 0.1 eV lower (about 14% of a typical barrier) in 24, and that much higher in 11. Only 10 of the lower ones were converged saddles that lead to the products, and those were at most 0.5 eV lower.", "As a test of the program alone, VASP made r²SCAN+rVV10 single points on the same structures for 1099 steps of smaller fragments without spin. Its barriers differed from our DFT code's by a mean 0.004 eV (0.6% of their mean size), and by at most 0.03."], "outcome": "The top is a saddle that was converged on DFT's forces, with a negative curvature along its mode. DFT relaxations from its two sides gave the structures before and after it. Those could stop at 0.05 eV/Å, so either may be a shelf and no true minimum.", "top_above_the_reactants_eV": {"rev-vdW-DF2": 0.7, "r²SCAN+rVV10": 0.72, "optB88-vdW": 0.65, "RPBE": 0.83, "range": "0.18 eV, 25% of their mean size (0.07 eV without RPBE)"}, "top_above_the_free_molecule_eV": {"rev-vdW-DF2": -0.09, "r²SCAN+rVV10": -0.14, "optB88-vdW": -0.18, "RPBE": 0.59, "range": "0.77 eV, 308% of their mean size (0.09 eV without RPBE)", "signs": "differ, but only by RPBE's"}, "reaction_energy_eV": {"rev-vdW-DF2": -1.32, "r²SCAN+rVV10": -1.41, "optB88-vdW": -1.33, "RPBE": -1.1, "range": "0.31 eV, 24% of their mean size (0.09 eV without RPBE)", "signs": "agree"}, "rates": {"about": "By transition-state theory, at kT/h over the highest in free energy of the top and the two sides, with no tunnelling, diffusion or count of equivalent paths. Where two fragments meet, a constant is per site, and is to be multiplied by both coverages. The adsorbate's atoms vibrate harmonically on a rigid slab, with imaginary modes and those under 50 cm⁻¹ raised to that, which understates the entropy of what is loosely bound.", "°C": [200, 300, 400], "forward": {"rev-vdW-DF2_zero_point_change_to_the_top_eV": -0.09, "rev-vdW-DF2_prefactor_over_the_top_at_300_°C_per_s": "3.2e+12", "log10_rate_constant_per_s": {"rev-vdW-DF2": [5.9, 7.1, 8.0], "r²SCAN+rVV10": [5.7, 7.0, 7.9], "optB88-vdW": [6.5, 7.6, 8.4], "RPBE": [4.6, 6.0, 7.0], "range": [1.9, 1.6, 1.4], "range_without_RPBE": [0.8, 0.6, 0.5]}}, "backward": {"rev-vdW-DF2_zero_point_change_to_the_top_eV": -0.02, "rev-vdW-DF2_prefactor_over_the_top_at_300_°C_per_s": "2.6e+13", "log10_rate_constant_per_s": {"rev-vdW-DF2": [-8.0, -4.2, -1.5], "r²SCAN+rVV10": [-9.1, -5.1, -2.3], "optB88-vdW": [-7.5, -3.7, -1.1], "RPBE": [-7.1, -3.4, -0.8], "range": [2.0, 1.7, 1.5], "range_without_RPBE": [1.6, 1.4, 1.2]}}, "from_the_gas": {"about": "Of an ideal gas that is trapped at every collision, and then either leaves or takes this step, on 15 sites a nm².", "collisions_per_site_and_s_at_10_Pa": [11000.0, 10000.0, 9500.0], "log10_chance_per_collision": {"rev-vdW-DF2": [-1.5, -1.6, -1.6], "r²SCAN+rVV10": [-1.0, -1.2, -1.2], "optB88-vdW": [-0.6, -0.8, -1.0], "RPBE": [-8.7, -7.5, -6.7], "range": [8.1, 6.7, 5.7], "range_without_RPBE": [0.9, 0.8, 0.6]}}}, "in_rev-vdW-DF2": {"apart": {"CH3Cl*": "Cl to 1 Hf", "CH3*": "C to 2 Hf and 1 Si; H to 1 Hf (×2)", "Cl*": "Cl to 1 Hf"}, "along_the_path": {"before": {"eV_against_the_top_on_the_structures_mesh": -0.69, "parting_C1–Cl5_Å": 1.82, "bonded": "Cl to 1 Hf"}, "top": {"eV_against_the_top_on_the_structures_mesh": 0.0, "parting_C1–Cl5_Å": 2.39, "bonded": "Cl to 1 Hf"}, "after": {"eV_against_the_top_on_the_structures_mesh": -1.93, "parting_C1–Cl5_Å": 3.7, "bonded": "C to 2 Hf; H to 1 Hf; Cl to 1 Hf"}}, "at_the_top": {"bonds_to_the_slab_Å": {"Cl5–Hf(s)": [2.47]}, "own_bonds_Å": {"C1–H2": 1.09, "C1–H3": 1.08, "C1–H4": 1.09}, "bader_charge_e": -0.45, "bader_charges_e": {"C1": -0.07, "H2": 0.06, "H3": 0.06, "H4": 0.02, "Cl5": -0.52}, "work_function_eV": {"clean": 4.4, "with_it": 4.45}, "d_band_centre_of_the_bonded_atoms_when_clean_eV": 1.36, "moment_of_the_cell_μB": 0.34, "largest_move_of_a_slab_atom_Å": 0.22, "wavenumbers_cm-1": "326i 67 69 101 156 233 261 561 699 834 1326 1366 2954 3123 3195", "structure_Å": "C1 0.00 0.00 2.32; H2 0.42 -0.16 3.31; H3 -0.60 -0.79 1.87; H4 0.47 0.76 1.70; Cl5 -1.95 1.37 2.20; Hf(s) -2.08 1.85 -0.22"}}, "notes": ["No barrier was sought between the gas and its adsorbed state."], "run_times": ["a search for a fragment's poses with the learned potential PET-MAD (53 atoms): 119 s on 16 vCPUs (Intel Xeon).", "a search for a step's saddles with the learned potential PET-MAD (53 atoms): 1,133 s on 16 vCPUs (Intel Xeon).", "rev-vdW-DF2 search for a saddle and its ends in our DFT code, with the learned potential PET-MAD choosing the steps, 2 runs (53 atoms): 625 to 720 s each on 16 vCPUs (AMD EPYC).", "rev-vdW-DF2 relaxation of a slab in our DFT code (48 atoms): 69 s on 16 vCPUs (Intel Xeon).", "rev-vdW-DF2 single point on a slab in our DFT code, with a search for lower electronic states, 3 runs (48 to 53 atoms): 25 to 601 s each on 16 vCPUs (Intel Xeon).", "r²SCAN+rVV10 single point on a slab in our DFT code, with a search for lower electronic states, 2 runs (48 to 53 atoms): 90 to 218 s each on 16 vCPUs (AMD EPYC).", "optB88-vdW single point on a slab in our DFT code, with a search for lower electronic states, 2 runs (48 to 53 atoms): 50 to 244 s each on 16 vCPUs (AMD EPYC).", "RPBE single point on a slab in our DFT code, with a search for lower electronic states, 2 runs (48 to 53 atoms): 24 to 251 s each on 16 vCPUs (AMD EPYC, Intel Xeon).", "searches for saddles and their ends with a learned potential, and not DFT (53 atoms): 64 s on one shared H100.", "rev-vdW-DF2 force constants of an adsorbate by finite differences in our DFT code (53 atoms): 1,060 s on 16 vCPUs (Intel Xeon)."]}